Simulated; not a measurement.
{"formula": "K2Ni3Te4", "space_group": "Fmmm", "property": "relaxed structure and formation energy", "method": {"name": "r²SCAN+rVV10", "program": "dft"}, "notes": ["A learned potential took the relaxation's first steps, and DFT finished it. No distortion of lower symmetry was looked for, except any that an order of spins or orbitals brings, so the crystal may be unstable against one.", "The values with spin–orbit coupling rest on a further run, with no atom moved. All the others leave it out.", "The hull is built from a list of measured and predicted phases of these elements, in the same method. Most of those were relaxed by a learned potential and then loosely by DFT, which in a few left the potential's cell as it was.", "In our tests the cohesive energies of 22 transition metals missed by 0.4 eV per atom on average, and a compound carries its elements' errors in proportion.", "A label such as Ni1 counts that element's sites, in the structure's order.", "The formation energy is relative to bcc K, ferromagnetic fcc Ni and trigonal Te.", "Without spin–orbit coupling, a narrow gap in r²SCAN+rVV10 of a compound of Sb, Te, Hg or Tl can be too wide as well as too narrow."], "caution": "Some of these results are doubtful; see the notes after them.", "structure": {"cell": {"a": 6.317, "b": 11.366, "c": 13.495}, "sites": [["K", "8i", 0, 0, 0.3608], ["Ni", "4a", 0, 0, 0], ["Ni", "8e", 0.25, 0.25, 0], ["Te", "16m", 0, 0.1629, 0.1229]], "relaxed_in": "r²SCAN+rVV10", "before_relaxation": {"source": "a calculated one from the Alexandria database", "space_group": "Fmmm", "cell": {"a": 6.495, "b": 11.4, "c": 13.894}, "sites": [["K", "8i", 0, 0, 0.3618], ["Ni", "4a", 0, 0, 0], ["Ni", "8e", 0.25, 0.25, 0], ["Te", "16m", 0, 0.1649, 0.1196]]}}, "values": {"formation_energy_eV_per_atom": -0.498, "energy_above_hull_meV_per_atom": 51, "cohesive_energy_eV_per_atom": 3.45, "band_gap_eV": 0.16, "gap_is_direct": false, "least_direct_gap_eV": 0.39, "density_g_per_cm3": 5.24, "volume_Å3_per_atom": 26.91, "magnetic_order": "none", "formation_energy_with_spin_orbit_eV_per_atom": -0.491, "band_gap_with_spin_orbit_eV": 0.16, "least_direct_gap_with_spin_orbit_eV": 0.4, "dimensions_of_bonding": 3, "is_polar": false, "nearest_neighbours_Å": {"Ni–Te": 2.49, "K–Te": 3.67}, "neighbours": {"K": "8 Te (4 at 3.67, 2 at 3.71 and 2 at 3.84 Å), 6 Ni (2 at 3.67 and 4 at 3.75 Å) and 1 K at 3.76 Å", "Ni1": "4 Te at 2.49 Å [NiTe₄ square, angles 84 to 96°]", "Ni2": "4 Te at 2.49 Å [NiTe₄ square, angles 83 to 97°]", "Te": "3 Ni at 2.49 Å and 4 K (2 at 3.67, 1 at 3.71 and 1 at 3.84 Å)"}, "shortest_distances_of_other_pairs_Å": {"Ni–Ni": 3.16}, "lowest_mixture_of_other_formulas": [{"formula": "NiTe", "space_group": "R3m", "share_of_atoms": 0.533, "formation_energy_eV_per_atom": -0.208, "structure_is_by_analogy": true}, {"formula": "K5Te3", "space_group": "I4/m", "share_of_atoms": 0.356, "formation_energy_eV_per_atom": -1.177, "structure_is_from": "the Materials Project"}, {"formula": "Ni3Te2", "space_group": "R32", "share_of_atoms": 0.111, "formation_energy_eV_per_atom": -0.168, "structure_is_by_analogy": true}], "energy_above_that_mixture_meV_per_atom": 51}, "notes_on_the_results": {"notes": ["With a gap as narrow as this crystal's, r²SCAN+rVV10 can put the wrong valley lowest, as it does in Ge.", "Through its 4 Te, each Ni shares edges with 4 Ni. That count leaves out K.", "The Ni₃Te₂ in the mixture lies 9 meV per atom below a measured form, which is in space group P2_1/m (COD 1533591).", "Another structure of this formula, one built by analogy with a form of K₂Ni₃Se₄, in space group Fddd, lies 3 meV per atom below the crystal, which counts as a tie, and has nearly the same volume.", "No lower state came from starting with parallel spins.", "The band gap is indirect, from a point near k = (0.61, 0, 0) to a point near k = (0.46, 0, 1). The least direct gap lies at a point near k = (0.64, 0, 0). Here k is in the reciprocal axes of the conventional cell.", "Spin–orbit coupling changes the gap by at most a third, and on average narrows the direct gaps by under a third of the least one, so the bands are taken not to be inverted by it."], "on_the_method": {"known_error": "On compounds with a large volume per atom in our tests, it missed measured formation enthalpies by 0.06 eV per atom and volumes by 1.7% on average. Its competing phases and elements may have used any of our builds. Put on one zero, their energies agreed within 0.13 meV per atom in nine of ten, but about one magnetic run in fifty ended in another state."}}, "run_times": {"relaxation_and_ground_state": ["The learned potential PET-OMat, first guess at the structure, which DFT may not use (9 atoms): 10 s on 4 vCPUs (AMD EPYC).", "r²SCAN+rVV10 single point, 7 runs (9 atoms): from 9 s (4×4×4 k-mesh, light settings) to 25 s (6×6×6 k-mesh) on 4 vCPUs (Intel Xeon), summing to 1.9 min.", "r²SCAN+rVV10 relaxation (9 atoms, 96 k-points, 5 steps): 12 s on 16 vCPUs (Intel Xeon).", "r²SCAN+rVV10 single point with band energies (9 atoms, 5×5×5 k-mesh, bands at 119 k-points): 13 s on 16 vCPUs (Intel Xeon).", "r²SCAN+rVV10 single point with band energies (9 atoms, 5×5×5 k-mesh, bands at 30 k-points): 24 s on 4 vCPUs (Intel Xeon).", "r²SCAN+rVV10+SOC single point with band energies, 2 runs (9 atoms, 4×4×4 k-mesh): 19 s (with a search for the band edges over many further k-points) and 20 s (bands at 14 k-points) on 16 vCPUs (Intel Xeon).", "Together these used 27 vCPU-minutes."]}}